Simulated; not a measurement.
{"formula": "Y4RuPd3", "space_group": "P4/mmm", "property": "Mössbauer parameters", "of": {"nucleus": "99Ru"}, "method": {"name": "r²SCAN", "program": "dft", "known_error": "In our tests its isomer shifts missed 11 measured ones by 0.06 mm/s on average, of a range of 1.9."}, "notes": ["The parameters are for atoms at rest. Velocities are for the γ ray of 89.4 keV. The coupling is eQVzz, for the excited level's tabulated quadrupole moment Q of +231 mb (Stone, IAEA, INDC(NDS)-0833, 2021).", "The isomer shift is against Ru metal, from the density at the nucleus by a straight line that is fitted to the measured shifts of 11 sites. Four of those are complex ions, which we calculated in salts of our own choice. We haven't compared this nucleus's calculated couplings with measured ones."], "structure": {"cell": {"a": 3.449, "c": 14.05}, "sites": [["Y", "2g", 0, 0, 0.1178], ["Y", "2g", 0, 0, 0.3735], ["Ru", "1c", 0.5, 0.5, 0], ["Pd", "1d", 0.5, 0.5, 0.5], ["Pd", "2h", 0.5, 0.5, 0.2488]], "relaxed_in": "r²SCAN", "starting_structure": "a calculated one from the Alexandria database"}, "values": {"sites": {"Ru": {"isomer_shift_mm_per_s": -0.11, "quadrupole_coupling_mm_per_s": 0.29, "Vzz_1e21_V_per_m2": 3.78, "asymmetry": 0, "Vzz_axis": "along c"}}}, "ground_state": {"method": "r²SCAN", "program": "dft", "energy_above_hull_meV_per_atom": 15, "magnetic_order": "none"}, "notes_on_the_results": {"notes": ["By Löwdin's projections, Ru's d orbitals hold 7.55 electrons, and dxy + dx²−y² − (dxz + dyz)/2 − dz² is −0.11, with z along the axis of Vzz. These counts move charge from anions to cations, so they compare only between sites with like neighbours, and to about 0.03 electron. A positive imbalance makes Vzz more positive, but uneven p orbitals, which aren't counted, often outweigh it."]}, "run_times": {"this_property": ["r²SCAN single point with electric field gradients (8 atoms, 2,312 k-points): 13 s on 16 vCPUs (AMD EPYC).", "r²SCAN single point with electric field gradients (8 atoms, 1,176 k-points): 26 s on 4 vCPUs (AMD EPYC).", "r²SCAN single point (8 atoms, 512 k-points): 23 s on 4 vCPUs (AMD EPYC).", "Together these used 6.7 vCPU-minutes."]}}